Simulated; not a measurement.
{"formula": "Hf2Co2Sn", "space_group": "Cmmm", "property": "magnetic ordering temperature, exchange couplings and magnons", "method": {"name": "r²SCAN linear response, with a classical Monte Carlo", "program": "The DFT code and UppASD 6.0.2"}, "notes": ["The spins are turned slightly, with all the electrons free to relax, and the energy is mapped on E = −Σ J e·e over pairs of unit vectors, so a positive J favours parallel spins.", "The Curie–Weiss temperature is much rougher than an ordering temperature, and can have the wrong sign where couplings compete.", "A coupling's neighbours are the number of such pairs that an atom of its first site has, on average.", "The values leave out spin–orbit coupling.", "The remaining notes are on the crystal's structure and ground state.", "r²SCAN puts the magnetic metals Cr, Fe and Co too low in energy beside many of their compounds, so one that has been made can seem unstable, most of all where that element is among its competing phases.", "r²SCAN can give a metal moments that are too large, or that the real one lacks, and can choose the wrong order."], "caution": "Some of these results are doubtful; see the notes after them.", "structure": {"cell": {"a": 4.063, "b": 13.343, "c": 3.202}, "sites": [["Hf", "4i", 0, 0.1499, 0], ["Co", "4j", 0, 0.3096, 0.5], ["Sn", "2c", 0.5, 0, 0.5]], "relaxed_in": "r²SCAN", "starting_structure": "a calculated one from the Alexandria database"}, "values": {"neel_temperature_K": 378, "mean_field_temperature_K": 550, "curie_weiss_temperature_K": 160, "model_keeps_the_order": true, "magnon_bandwidth_meV": 747, "fastest_magnon_speed_km_per_s": 160, "slowest_magnon_speed_km_per_s": 69, "mean_spins_with_what_they_induce_μB": {"Co": 0.56}, "chief_couplings": [{"pair": "Co–Co", "distance_Å": 2.58, "neighbours": 2, "spins": "opposed", "J_meV": -12.7}, {"pair": "Co–Co", "distance_Å": 3.2, "neighbours": 2, "spins": "parallel", "J_meV": 31.7}, {"pair": "Co–Co", "distance_Å": 4.06, "neighbours": 2, "spins": "parallel", "J_meV": -2.8}, {"pair": "Co–Co", "distance_Å": 4.11, "neighbours": 4, "spins": "opposed", "J_meV": -6.8}, {"pair": "Co–Co", "distance_Å": 5.08, "neighbours": 1, "spins": "parallel", "J_meV": 12.8}, {"pair": "Co–Co", "distance_Å": 6.4, "neighbours": 2, "spins": "parallel", "J_meV": 8.6}]}, "ground_state": {"method": "r²SCAN", "program": "dft", "energy_above_hull_meV_per_atom": 65, "magnetic_order": "antiferromagnetic"}, "notes_on_the_results": {"notes": ["In this calculation it is a metal. The moment on Hf (0.12 μB) counts as induced, and not as a spin. Induced moments are by Hirshfeld's partitioning.", "All of one atom's couplings add up to: Co +142 meV. In such a sum each counts as positive where it favours this order. The model fades them out between 12 and 24 Å, and each sum is of the faded ones, though the chief couplings are given whole. In the model, parallel spins lie 50 meV per spin above this order, with the structure held.", "In the model this order is stable against every small turn, so no spiral, canting or other order lies lower.", "Moments this small change their size as they turn, which the model leaves out, so the temperatures may be wrong by a factor of two or more.", "The magnons are from linear spin-wave theory without anisotropy. The higher magnons would be broadened by the electrons' spin flips. The model holds these small moments at a fixed size, so its magnons may be far off.", "The response is on a k-mesh of 600 points, with a smearing of 0.1 eV.", "A metal's distant couplings converge slowly. In our test on 142 metals of up to 16 atoms, by the force theorem, a k-mesh 1.5 times as fine, with the couplings faded out by 36 Å, changed the mean-field temperature by a median 1%. It changed those stiffnesses and magnon speeds that we would give as values by a median 3%, and one in ten by over 14%, and it reversed the order's stability against small turns in 9 of the metals.", "The remaining notes are on the crystal's structure and ground state.", "Another structure of this formula, one built by analogy in space group P4/mbm, lies 31 meV per atom below the crystal."]}, "run_times": {"this_property": ["r²SCAN single point (10 atoms, 84 k-points, spin-polarised, light settings): 8 s on 4 vCPUs (AMD EPYC).", "r²SCAN single point with exchange couplings (10 atoms, 600 k-points, spin-polarised): 14 min on 16 vCPUs (Intel Xeon).", "UppASD, classical Heisenberg Monte Carlo temperature scan with the model's ground state and spin waves (4 spins and 2,660 couplings per cell, supercells of some thousands of spins): 6.7 min on 4 vCPUs (AMD EPYC).", "Together these used 4.3 vCPU-hours."]}}